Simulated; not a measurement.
{"formula": "AgCuF6", "space_group": "P312", "property": "relaxed structure and formation energy", "method": {"name": "r²SCAN", "program": "dft", "known_error": "On oxides and halides in our tests, it missed measured formation enthalpies by 0.07 eV per atom and volumes by 1% on average. Its competing phases and elements may have used any of our builds. Put on one zero, their energies agreed within 0.13 meV per atom in nine of ten, but about one magnetic run in fifty ended in another state."}, "notes": ["A learned potential took the relaxation's first steps, and DFT finished it. No distortion of lower symmetry was looked for, except any that an order of spins or orbitals brings, so the crystal may be unstable against one.", "The hull is built from a list of measured and predicted phases of these elements, in the same method. Most of those were relaxed by a learned potential and then loosely by DFT, which in a few left the potential's cell as it was.", "In our tests the cohesive energies of 22 transition metals missed by 0.4 eV per atom on average, and a compound carries its elements' errors in proportion.", "The formation energy is relative to fcc Ag, fcc Cu and F₂ molecules.", "r²SCAN can choose the wrong magnetic order, or give one to a crystal that really has none."], "caution": "Some of these results are doubtful; see the notes after them.", "values": {"formation_energy_eV_per_atom": -1.401, "energy_above_hull_meV_per_atom": 12, "cohesive_energy_eV_per_atom": 2.91, "band_gap_eV": 0.75, "gap_is_direct": false, "least_direct_gap_eV": 1.2, "density_g_per_cm3": 5.0, "volume_Å3_per_atom": 11.85, "magnetic_order": "ferrimagnetic", "kind_of_order_is_decided_in_this_method": true, "net_moment_μB_per_formula_unit": 0.0, "dimensions_of_bonding": 3, "is_polar": false, "nearest_neighbours_Å": {"Cu–F": 1.88, "Ag–F": 2.06}, "neighbours": {"Ag": "6 F at 2.06 Å [AgF₆ octahedron, angles 88 to 95°]", "Cu": "6 F at 1.88 Å [CuF₆ octahedron]", "F": "1 Cu at 1.88 Å and 1 Ag at 2.06 Å (Cu–F–Ag 135°)"}, "shortest_distances_of_other_pairs_Å": {"Ag–Cu": 3.64}, "lowest_mixture_of_other_formulas": [{"formula": "AgF3", "space_group": "R-3c", "share_of_atoms": 0.5, "formation_energy_eV_per_atom": -1.162, "structure_is_from": "our own calculations"}, {"formula": "CuF3", "space_group": "R-3c", "share_of_atoms": 0.5, "formation_energy_eV_per_atom": -1.662, "structure_is_from": "our own calculations"}], "energy_above_that_mixture_meV_per_atom": 12}, "structure": {"cell": {"a": 4.852, "c": 4.649}, "sites": [["Ag", "1a", 0, 0, 0], ["Cu", "1d", "1/3", "2/3", 0.5], ["F", "6l", 0.019, 0.3515, 0.2635]], "relaxed_in": "r²SCAN", "before_relaxation": {"source": "a calculated one from the Alexandria database", "space_group": "P312", "cell": {"a": 4.965, "c": 4.744}, "sites": [["Ag", "1a", 0, 0, 0], ["Cu", "1d", "1/3", "2/3", 0.5], ["F", "6l", 0.0242, 0.3519, 0.2639]]}}, "notes_on_the_results": {"notes": ["Through its 6 F, Ag shares corners with 6 Cu. Through its 6 F, Cu shares corners with 6 Ag.", "Another structure of this formula, one from Alexandria in space group R-3, lies 11 meV per atom below the crystal. That structure has a formation energy of −1.411 eV per atom and 12.5 Å³ per atom, and is listed with 8 atoms in its primitive cell. On its own mesh of k-points, that structure's gap is 1.1 eV in r²SCAN (a full calculation may find another magnetic order, and a gap that differs by about 1 eV).", "The band gap runs from the top of the valence bands at a point near k = (0.34, 0.33, 0.14) in the spin of the positive moments to the bottom of the conduction bands at a point near k = (0.66, −0.33, 0.35) in the other. The least direct gap within one spin lies at a point near k = (0.34, 0.33, 0.21). Here k is in the reciprocal axes of the conventional cell.", "Without a U, the gap in r²SCAN of a compound with moments on an open d shell can be several times too narrow."]}, "run_times": {"relaxation_and_ground_state": ["The learned potential PET-MAD, first guess at the structure, which DFT may not use (8 atoms): 13 s on 4 vCPUs (AMD EPYC).", "r²SCAN single point (8 atoms, 5×5×5 k-mesh, spin-polarised): 21 s on 4 vCPUs (AMD EPYC).", "r²SCAN relaxation (8 atoms, 6×6×6 k-mesh, spin-polarised, 6 steps): 12 s on 16 vCPUs (AMD EPYC).", "r²SCAN single point, 6 runs: from 6 s (8 atoms, 150 k-points, light settings) to 23 s (8 atoms, 8×8×8 k-mesh, spin-polarised) on 4 vCPUs (AMD EPYC), summing to 74 s.", "r²SCAN single point, 5 runs (spin-polarised, light settings): from 10 s (16 atoms, 96 k-points) to 19 s (32 atoms, 48 k-points) on 16 vCPUs (AMD EPYC), summing to 70 s.", "r²SCAN single point with band energies (8 atoms, 8×8×8 k-mesh, bands at 179 k-points, spin-polarised): 14 s on 16 vCPUs (AMD EPYC).", "r²SCAN single point with band energies, 2 runs (8 atoms, 8×8×8 k-mesh, spin-polarised): 21 s (bands at 36 k-points) and 29 s (bands at 54 k-points) on 4 vCPUs (AMD EPYC).", "Together these used 36 vCPU-minutes."]}}